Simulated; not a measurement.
{"series": "H in the O vacancy → the vacancy + H on a nearby anion, in a cell of charge +1, at the vacancy that O254 leaves in a stack of Al₂O₃ on Al₀.₂₅Ga₀.₇₅N(0001), and in stacks of the same bonding, by the channel's share of Al", "what_changes": "the channel's share of Al", "about": "These values are gathered from the members' own records, and the series may have further members that aren't given here. A pair of members is compared in the methods that have both. The methods disagree on it if two put it in opposite orders, each by more than any stated margin, and it's otherwise too close to tell if one is within that margin. Signs are counted likewise. A percentage is null where the mean size is within the margin. Agreement between methods doesn't show that they're right.", "quantities": [{"quantity": "the barrier from the start, in eV", "methods_and_checks": [{"for": ["0%: a vacancy of O, with GaN"], "about": "Plane-wave PAW DFT, with waves that fade out about a cutoff of 510 eV and end at 561, the one k-point (¼, ¼, ¼) and 0.01 eV of Gaussian smearing. A learned potential proposed each route, and r²SCAN and HSE06 each relaxed its ends and its elastic band, unless a member's note says otherwise. The other hybrids are single points on HSE06's path, and the other functionals on r²SCAN's. Each member has its own lowest route, so the partner atoms can differ, as well as what the series changes. A route has a start and an end. Each is this route's own local minimum, with the reactants or the products side by side, and their lowest form can lie well under it. Against 10 measured activation energies of H₂'s reaction with dangling bonds and of the H's loss, with zero-point terms, HSE06 was 0.35 eV off on average (16% of their size). That missed our marks, but beat predicting no change between like cases. The others' mean misses were: HISS 0.36 eV (17%), r²SCAN 0.39 eV (18%). At the Si and Ge of a channel, its barriers counted from H₂ in the gas were on average 0.33 eV too low (21%), and its energies to free an H atom 0.48 eV too high (18%). Some of the measured barriers count from H₂ dissolved in the oxide, which could move that first error by 0.1 eV (6%) either way. Those are all in Si, SiGe, SiC or SiO₂, and no other material's, passivant's or step's energy was checked. On Al₂O₃ on GaN(0001): The disorder of so small a cell leaves a built-in field of about 0.9 V/nm in the film, in HSE06, which shifts its levels with depth. The Al₂O₃ has partly ordered, following the crystal, with its O in five planes, so it is no true glass, though its band edges are taken as the glass's."}, {"for": ["25%: a vacancy of O, with Al₀.₂₅Ga₀.₇₅N"], "about": "Plane-wave PAW DFT, with waves that fade out about a cutoff of 510 eV and end at 561, the one k-point (¼, ¼, ¼) and 0.01 eV of Gaussian smearing. A learned potential proposed each route, and r²SCAN and HSE06 each relaxed its ends and its elastic band, unless a member's note says otherwise. The other hybrids are single points on HSE06's path, and the other functionals on r²SCAN's. Each member has its own lowest route, so the partner atoms can differ, as well as what the series changes. A route has a start and an end. Each is this route's own local minimum, with the reactants or the products side by side, and their lowest form can lie well under it. Against 10 measured activation energies of H₂'s reaction with dangling bonds and of the H's loss, with zero-point terms, HSE06 was 0.35 eV off on average (16% of their size). That missed our marks, but beat predicting no change between like cases. The others' mean misses were: HISS 0.36 eV (17%), r²SCAN 0.39 eV (18%). At the Si and Ge of a channel, its barriers counted from H₂ in the gas were on average 0.33 eV too low (21%), and its energies to free an H atom 0.48 eV too high (18%). Some of the measured barriers count from H₂ dissolved in the oxide, which could move that first error by 0.1 eV (6%) either way. Those are all in Si, SiGe, SiC or SiO₂, and no other material's, passivant's or step's energy was checked. On Al₂O₃ on Al₀.₂₅Ga₀.₇₅N(0001): The disorder of so small a cell leaves a built-in field of about 0.6 V/nm in the film, in HSE06, which shifts its levels with depth. The Al₂O₃ has partly ordered, following the crystal, with its O in five planes, so it is no true glass, though its band edges are taken as the glass's."}], "members": [{"member": "0%: a vacancy of O, with GaN", "note": "In HSE06 the program warned that an end may lie above its minimum, which would make the barrier from it too low. In HSE06 the path passes a well of at least 0.71 eV, so it is more than one step, and only one of its tops was climbed. In HSE06 the path dips at least 0.71 eV under its end on that side of the top, so the barrier from that dip is higher.", "HSE06": 2.99, "HISS": 3.09, "r²SCAN": 3.22}, {"member": "25%: a vacancy of O, with Al₀.₂₅Ga₀.₇₅N", "note": "In HSE06 and r²SCAN the top still has the end's bonds unstretched. They change between other images, where a top of their own wasn't climbed, and could be higher. In r²SCAN another route's end, with the products placed otherwise, lies 0.08 eV under this one's, so the barrier from there is that much higher.", "HSE06": 3.13, "HISS": 3.26, "r²SCAN": 3.36}], "agreement": {"margin": 0.05, "all methods": {"on_each_member's_sign": {"agree": 2, "disagree": 0}, "on_each_pair's_order": {"agree": 1, "disagree": 0}}, "HISS against HSE06": {"on_each_member's_sign": {"agree": 2, "disagree": 0}, "on_each_pair's_order": {"agree": 1, "disagree": 0}, "mean_difference": 0.115, "mean_absolute_difference_as_percent_of_the_mean_size": 3.8, "mean_absolute_difference_in_changes_between_members_as_percent_of_their_mean_size": 21.4}, "r²SCAN against HSE06": {"on_each_member's_sign": {"agree": 2, "disagree": 0}, "on_each_pair's_order": {"agree": 1, "disagree": 0}, "mean_difference": 0.23, "mean_absolute_difference_as_percent_of_the_mean_size": 7.5, "mean_absolute_difference_in_changes_between_members_as_percent_of_their_mean_size": 0.0}}}, {"quantity": "the reverse barrier, in eV", "methods_and_checks": [{"for": ["0%: a vacancy of O, with GaN"], "about": "Plane-wave PAW DFT, with waves that fade out about a cutoff of 510 eV and end at 561, the one k-point (¼, ¼, ¼) and 0.01 eV of Gaussian smearing. A learned potential proposed each route, and r²SCAN and HSE06 each relaxed its ends and its elastic band, unless a member's note says otherwise. The other hybrids are single points on HSE06's path, and the other functionals on r²SCAN's. Each member has its own lowest route, so the partner atoms can differ, as well as what the series changes. A route has a start and an end. Each is this route's own local minimum, with the reactants or the products side by side, and their lowest form can lie well under it. Against 10 measured activation energies of H₂'s reaction with dangling bonds and of the H's loss, with zero-point terms, HSE06 was 0.35 eV off on average (16% of their size). That missed our marks, but beat predicting no change between like cases. The others' mean misses were: HISS 0.36 eV (17%), r²SCAN 0.39 eV (18%). At the Si and Ge of a channel, its barriers counted from H₂ in the gas were on average 0.33 eV too low (21%), and its energies to free an H atom 0.48 eV too high (18%). Some of the measured barriers count from H₂ dissolved in the oxide, which could move that first error by 0.1 eV (6%) either way. Those are all in Si, SiGe, SiC or SiO₂, and no other material's, passivant's or step's energy was checked. On Al₂O₃ on GaN(0001): The disorder of so small a cell leaves a built-in field of about 0.9 V/nm in the film, in HSE06, which shifts its levels with depth. The Al₂O₃ has partly ordered, following the crystal, with its O in five planes, so it is no true glass, though its band edges are taken as the glass's."}, {"for": ["25%: a vacancy of O, with Al₀.₂₅Ga₀.₇₅N"], "about": "Plane-wave PAW DFT, with waves that fade out about a cutoff of 510 eV and end at 561, the one k-point (¼, ¼, ¼) and 0.01 eV of Gaussian smearing. A learned potential proposed each route, and r²SCAN and HSE06 each relaxed its ends and its elastic band, unless a member's note says otherwise. The other hybrids are single points on HSE06's path, and the other functionals on r²SCAN's. Each member has its own lowest route, so the partner atoms can differ, as well as what the series changes. A route has a start and an end. Each is this route's own local minimum, with the reactants or the products side by side, and their lowest form can lie well under it. Against 10 measured activation energies of H₂'s reaction with dangling bonds and of the H's loss, with zero-point terms, HSE06 was 0.35 eV off on average (16% of their size). That missed our marks, but beat predicting no change between like cases. The others' mean misses were: HISS 0.36 eV (17%), r²SCAN 0.39 eV (18%). At the Si and Ge of a channel, its barriers counted from H₂ in the gas were on average 0.33 eV too low (21%), and its energies to free an H atom 0.48 eV too high (18%). Some of the measured barriers count from H₂ dissolved in the oxide, which could move that first error by 0.1 eV (6%) either way. Those are all in Si, SiGe, SiC or SiO₂, and no other material's, passivant's or step's energy was checked. On Al₂O₃ on Al₀.₂₅Ga₀.₇₅N(0001): The disorder of so small a cell leaves a built-in field of about 0.6 V/nm in the film, in HSE06, which shifts its levels with depth. The Al₂O₃ has partly ordered, following the crystal, with its O in five planes, so it is no true glass, though its band edges are taken as the glass's."}], "members": [{"member": "0%: a vacancy of O, with GaN", "note": "In HSE06 the program warned that an end may lie above its minimum, which would make the barrier from it too low. In HSE06 the path passes a well of at least 0.71 eV, so it is more than one step, and only one of its tops was climbed. In HSE06 the path dips at least 0.71 eV under its end on that side of the top, so the barrier from that dip is higher.", "HSE06": 0.36, "HISS": 0.3, "r²SCAN": 0.43}, {"member": "25%: a vacancy of O, with Al₀.₂₅Ga₀.₇₅N", "note": "In HSE06 and r²SCAN the top still has the end's bonds unstretched. They change between other images, where a top of their own wasn't climbed, and could be higher. In r²SCAN another route's end, with the products placed otherwise, lies 0.08 eV under this one's, so the barrier from there is that much higher.", "HSE06": 0.67, "HISS": 0.58, "r²SCAN": 0.75}], "agreement": {"margin": 0.05, "all methods": {"on_each_member's_sign": {"agree": 2, "disagree": 0}, "on_each_pair's_order": {"agree": 1, "disagree": 0}}, "HISS against HSE06": {"on_each_member's_sign": {"agree": 2, "disagree": 0}, "on_each_pair's_order": {"agree": 1, "disagree": 0}, "mean_difference": -0.075, "mean_absolute_difference_as_percent_of_the_mean_size": 14.6, "mean_absolute_difference_in_changes_between_members_as_percent_of_their_mean_size": 9.7}, "r²SCAN against HSE06": {"on_each_member's_sign": {"agree": 2, "disagree": 0}, "on_each_pair's_order": {"agree": 1, "disagree": 0}, "mean_difference": 0.075, "mean_absolute_difference_as_percent_of_the_mean_size": 14.6, "mean_absolute_difference_in_changes_between_members_as_percent_of_their_mean_size": 3.2}}}, {"quantity": "the reaction energy, in eV", "methods_and_checks": [{"for": ["0%: a vacancy of O, with GaN"], "about": "Plane-wave PAW DFT, with waves that fade out about a cutoff of 510 eV and end at 561, the one k-point (¼, ¼, ¼) and 0.01 eV of Gaussian smearing. A learned potential proposed each route, and r²SCAN and HSE06 each relaxed its ends and its elastic band, unless a member's note says otherwise. The other hybrids are single points on HSE06's path, and the other functionals on r²SCAN's. Each member has its own lowest route, so the partner atoms can differ, as well as what the series changes. A route has a start and an end. Each is this route's own local minimum, with the reactants or the products side by side, and their lowest form can lie well under it. Against 10 measured activation energies of H₂'s reaction with dangling bonds and of the H's loss, with zero-point terms, HSE06 was 0.35 eV off on average (16% of their size). That missed our marks, but beat predicting no change between like cases. The others' mean misses were: HISS 0.36 eV (17%), r²SCAN 0.39 eV (18%). At the Si and Ge of a channel, its barriers counted from H₂ in the gas were on average 0.33 eV too low (21%), and its energies to free an H atom 0.48 eV too high (18%). Some of the measured barriers count from H₂ dissolved in the oxide, which could move that first error by 0.1 eV (6%) either way. Those are all in Si, SiGe, SiC or SiO₂, and no other material's, passivant's or step's energy was checked. On Al₂O₃ on GaN(0001): The disorder of so small a cell leaves a built-in field of about 0.9 V/nm in the film, in HSE06, which shifts its levels with depth. The Al₂O₃ has partly ordered, following the crystal, with its O in five planes, so it is no true glass, though its band edges are taken as the glass's."}, {"for": ["25%: a vacancy of O, with Al₀.₂₅Ga₀.₇₅N"], "about": "Plane-wave PAW DFT, with waves that fade out about a cutoff of 510 eV and end at 561, the one k-point (¼, ¼, ¼) and 0.01 eV of Gaussian smearing. A learned potential proposed each route, and r²SCAN and HSE06 each relaxed its ends and its elastic band, unless a member's note says otherwise. The other hybrids are single points on HSE06's path, and the other functionals on r²SCAN's. Each member has its own lowest route, so the partner atoms can differ, as well as what the series changes. A route has a start and an end. Each is this route's own local minimum, with the reactants or the products side by side, and their lowest form can lie well under it. Against 10 measured activation energies of H₂'s reaction with dangling bonds and of the H's loss, with zero-point terms, HSE06 was 0.35 eV off on average (16% of their size). That missed our marks, but beat predicting no change between like cases. The others' mean misses were: HISS 0.36 eV (17%), r²SCAN 0.39 eV (18%). At the Si and Ge of a channel, its barriers counted from H₂ in the gas were on average 0.33 eV too low (21%), and its energies to free an H atom 0.48 eV too high (18%). Some of the measured barriers count from H₂ dissolved in the oxide, which could move that first error by 0.1 eV (6%) either way. Those are all in Si, SiGe, SiC or SiO₂, and no other material's, passivant's or step's energy was checked. On Al₂O₃ on Al₀.₂₅Ga₀.₇₅N(0001): The disorder of so small a cell leaves a built-in field of about 0.6 V/nm in the film, in HSE06, which shifts its levels with depth. The Al₂O₃ has partly ordered, following the crystal, with its O in five planes, so it is no true glass, though its band edges are taken as the glass's."}], "members": [{"member": "0%: a vacancy of O, with GaN", "note": "In HSE06 the program warned that an end may lie above its minimum, which would make the barrier from it too low. In HSE06 the path passes a well of at least 0.71 eV, so it is more than one step, and only one of its tops was climbed. In HSE06 the path dips at least 0.71 eV under its end on that side of the top, so the barrier from that dip is higher.", "HSE06": 2.63, "HISS": 2.79, "r²SCAN": 2.8}, {"member": "25%: a vacancy of O, with Al₀.₂₅Ga₀.₇₅N", "note": "In HSE06 and r²SCAN the top still has the end's bonds unstretched. They change between other images, where a top of their own wasn't climbed, and could be higher. In r²SCAN another route's end, with the products placed otherwise, lies 0.08 eV under this one's, so the barrier from there is that much higher.", "HSE06": 2.46, "HISS": 2.68, "r²SCAN": 2.61}], "agreement": {"margin": 0.05, "all methods": {"on_each_member's_sign": {"agree": 2, "disagree": 0}, "on_each_pair's_order": {"agree": 1, "disagree": 0}}, "HISS against HSE06": {"on_each_member's_sign": {"agree": 2, "disagree": 0}, "on_each_pair's_order": {"agree": 1, "disagree": 0}, "mean_difference": 0.19, "mean_absolute_difference_as_percent_of_the_mean_size": 7.5, "mean_absolute_difference_in_changes_between_members_as_percent_of_their_mean_size": 35.3}, "r²SCAN against HSE06": {"on_each_member's_sign": {"agree": 2, "disagree": 0}, "on_each_pair's_order": {"agree": 1, "disagree": 0}, "mean_difference": 0.16, "mean_absolute_difference_as_percent_of_the_mean_size": 6.3, "mean_absolute_difference_in_changes_between_members_as_percent_of_their_mean_size": 11.8}}}]}